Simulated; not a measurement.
{"formula": "C12H10Cl2HgN2", "space_group": "P-1", "property": "Bader charges", "method": {"name": "r²SCAN+rVV10, with Bader's analysis of the density", "program": "our DFT code", "known_error": "In our tests on over 100 crystals, our DFT code's and VASP's mean charges of an element differed by 0.01 e in the median, and by about 0.3 e at most, in perchlorates, where our DFT code's match a calculation with all the electrons."}, "notes": ["Sites are numbered by element in the order of the structure's list, and are given only where an element's atoms differ by 0.05 e or more.", "A Bader charge is not an oxidation state: in a salt it's usually smaller, and in an alloy it also counts how the atoms share the space.", "Our own script averages the atoms' charges, and gives any maximum of the density on a bond between two like atoms of a non-metal or metalloid to those atoms.", "The values leave out spin–orbit coupling.", "The remaining notes are on the crystal's structure and ground state.", "In a crystal of molecules, the gap in r²SCAN+rVV10 was typically 35 to 45% narrower than by G₀W₀ in our tests."], "structure": {"cell": {"a": 7.805, "b": 8.504, "c": 9.912, "alpha": 106.16, "beta": 102.5, "gamma": 99.5}, "sites": [["N", "2i", 0.1921, 0.234, 0.1122], ["N", "2i", 0.2925, 0.0145, 0.8946], ["H", "2i", 0.0624, 0.3748, 0.4157], ["H", "2i", 0.0938, 0.0921, 0.4304], ["H", "2i", 0.1279, 0.4571, 0.2067], ["H", "2i", 0.1829, 0.8992, 0.2294], ["H", "2i", 0.2545, 0.8417, 1.0057], ["H", "2i", 0.3137, 0.0822, 0.6595], ["H", "2i", 0.3502, 0.6977, 0.8624], ["H", "2i", 0.3601, 0.8915, 0.4368], ["H", "2i", 0.3963, 0.5137, 0.6447], ["H", "2i", 0.4033, 0.61, 0.4286], ["Hg", "2i", 0.2774, 0.3103, 0.9242], ["C", "2i", 0.1045, 0.2888, 0.3333], ["C", "2i", 0.1219, 0.1316, 0.3409], ["C", "2i", 0.1405, 0.3354, 0.2164], ["C", "2i", 0.1723, 0.025, 0.2305], ["C", "2i", 0.2073, 0.0806, 0.1175], ["C", "2i", 0.2553, 0.9678, 0.9992], ["C", "2i", 0.3289, 0.904, 0.7757], ["C", "2i", 0.3335, 0.9578, 0.6552], ["C", "2i", 0.3534, 0.7431, 0.7708], ["C", "2i", 0.3593, 0.8512, 0.531], ["C", "2i", 0.3809, 0.6385, 0.6469], ["C", "2i", 0.3839, 0.6919, 0.5266], ["Cl", "2i", 0.0729, 0.3206, 0.7045], ["Cl", "2i", 0.3971, 0.629, 0.12]], "relaxed_in": "r²SCAN+rVV10", "starting_structure": "a measured one from the Crystallography Open Database"}, "values": {"mean_charges_e": {"N": -1.31, "H": 0.09, "Hg": 0.92, "C": 0.16, "Cl": -0.59}, "charges_of_unlike_sites_e": {"H1": 0.11, "H2": 0.1, "H3": 0.13, "H4": 0.11, "H5": 0.11, "H6": 0.07, "H7": 0.08, "H8": 0.06, "H9": 0.07, "H10": 0.06, "C1": -0.01, "C2": -0.01, "C3": 0.54, "C4": -0.02, "C5": 0.53, "C6": 0.7, "C7": 0.39, "C8": -0.03, "C9": -0.04, "C10": -0.02, "C11": -0.02, "C12": -0.04}, "mean_basin_volumes_Å3": {"N": 13.0, "H": 6.1, "Hg": 21.8, "C": 10.3, "Cl": 32.3}}, "ground_state": {"method": "r²SCAN+rVV10", "program": "our DFT code", "energy_above_hull_meV_per_atom": 258, "magnetic_order": "none"}, "notes_on_the_results": {"notes": ["The remaining notes are on the crystal's structure and ground state.", "Its volume ends 7% smaller than in the measured structure from which it began. The calculation leaves out thermal and zero-point expansion."]}, "run_times": {"this_property": ["Our DFT code, r²SCAN+rVV10 single point with Bader charges (54 atoms, 80 k-points): 40 s on 16 vCPUs (AMD EPYC)."]}}